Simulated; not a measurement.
{"formula": "AgCuSe", "space_group": "C2/m", "property": "relaxed structure and formation energy", "method": {"name": "r²SCAN", "program": "dft", "known_error": "On compounds other than oxides and halides in our tests, it missed measured formation enthalpies by 0.06 eV per atom and volumes by 1.6% on average. Its competing phases and elements may have used one too. Put on one zero, their energies agreed within 0.13 meV per atom in nine of ten, but about one magnetic run in fifty ended in another state."}, "notes": ["A learned potential took the relaxation's first steps, and DFT finished it. No distortion of lower symmetry was looked for, except any that an order of spins or orbitals brings, so the crystal may be unstable against one.", "The hull is built from a list of measured and predicted phases of these elements, in the same method. Most of those were relaxed by a learned potential and then loosely by DFT, which in a few left the potential's cell as it was.", "In our tests the cohesive energies of 22 transition metals missed by 0.4 eV per atom on average, and a compound carries its elements' errors in proportion.", "The states at the Fermi level are averaged over about 0.1 eV.", "The formation energy is relative to fcc Ag, fcc Cu and trigonal Se.", "r²SCAN puts Cu's and Ag's filled d levels too high, so such a compound's gap is typically 0.6 to 1.1 eV too narrow, and can close."], "structure": {"cell": {"a": 7.688, "b": 5.139, "c": 6.198, "beta": 101.51}, "sites": [["Ag", "4i", 0.0522, 0, 0.2603], ["Cu", "4e", 0.25, 0.25, 0], ["Se", "4i", 0.2948, 0, 0.7063]], "relaxed_in": "r²SCAN", "before_relaxation": {"source": "a calculated one from the Alexandria database", "space_group": "C2/m", "cell": {"a": 7.838, "b": 5.159, "c": 6.292, "beta": 101.46}, "sites": [["Ag", "4i", 0.052, 0, 0.2613], ["Cu", "4e", 0.25, 0.25, 0], ["Se", "4i", 0.2893, 0, 0.7044]]}}, "values": {"formation_energy_eV_per_atom": -0.143, "energy_above_hull_meV_per_atom": 8, "cohesive_energy_eV_per_atom": 3.24, "band_gap_eV": 0.0, "states_at_fermi_level_per_eV_per_atom": 0.05, "unenhanced_sommerfeld_coefficient_mJ_per_K2_per_mol_of_atoms": 0.11, "density_g_per_cm3": 6.93, "volume_Å3_per_atom": 19.99, "magnetic_order": "none", "dimensions_of_bonding": 3, "is_polar": false, "nearest_neighbours_Å": {"Cu–Se": 2.31, "Ag–Se": 2.72}, "neighbours": {"Ag": "4 Se (1 at 2.72, 2 at 2.82 and 1 at 3.01 Å), 4 Cu (2 at 2.75 and 2 at 2.86 Å) and 2 Ag at 3.17 and 3.23 Å", "Cu": "2 Se at 2.31 Å (180° apart), 2 Cu at 2.57 Å and 4 Ag (2 at 2.75 and 2 at 2.86 Å)", "Se": "2 Cu at 2.31 Å (68° apart) and 4 Ag (1 at 2.72, 2 at 2.82 and 1 at 3.01 Å)"}, "lowest_mixture_of_other_formulas": [{"formula": "Cu3Se2", "space_group": "P-42_1m", "share_of_atoms": 0.556, "formation_energy_eV_per_atom": -0.191, "structure_is_from": "the Materials Project"}, {"formula": "Ag2Se", "space_group": "P2_12_12_1", "share_of_atoms": 0.333, "formation_energy_eV_per_atom": -0.132, "structure_is_from": "the Materials Project"}, {"formula": "Ag", "share_of_atoms": 0.111}], "energy_above_that_mixture_meV_per_atom": 8}, "measured": ["Measured on AgCuSe (orthorhombic): density 7.885 g/cm³ (293 K, X-ray diffraction).", "Measured on AgCuSe (orthorhombic): density 7.909 g/cm³ (293 K, phase coexisting with Cu2Se in Ag0.4Cu1.6Se crystal, X-ray diffraction).", "Measured on CuAgSe (Pmmn): volume 17.57 Å³/atom (diffraction)."], "notes_on_the_results": {"notes": ["Through its 4 Se, Ag shares edges with 3 Ag, and corners with 6 Ag (Ag–Se–Ag 113 to 132°). That count leaves out Cu.", "Only estimates put some other structures of this formula higher, so one may still be lower. They rest partly on a stored DFT result in the DFT code's r²SCAN+rVV10, shifted by a fit to the scale of the DFT code's r²SCAN, and partly on a structure that a learned potential relaxed, and DFT didn't. The nearest are in space groups Pnma and P4/nmm, and are estimated to lie about 20 and 45 meV per atom higher.", "The relaxed crystal is itself among the listed phases, one from Alexandria.", "No lower state came from starting with parallel spins.", "It has no gap, as the valence and conduction bands overlap, by at least 0.44 eV."]}, "run_times": {"relaxation_and_ground_state": ["The learned potential PET-MAD, first guess at the structure, which DFT may not use (6 atoms): 15 s on 4 vCPUs (AMD EPYC).", "r²SCAN single point, 5 runs (6 atoms): from 7 s (288 k-points, light settings) to 35 s (784 k-points) on 4 vCPUs (AMD EPYC), summing to 81 s.", "r²SCAN relaxation (6 atoms, 320 k-points, 8 steps): 13 s on 16 vCPUs (AMD EPYC).", "r²SCAN single point with band energies, 2 runs (6 atoms, 405 k-points): 11 s (bands at 497 k-points) and 25 s (bands at 1,799 k-points) on 16 vCPUs (AMD EPYC).", "r²SCAN single point with band energies (6 atoms, 405 k-points, bands at 10 k-points): 17 s on 4 vCPUs (AMD EPYC).", "Together these used 21 vCPU-minutes."]}}